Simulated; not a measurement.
{"formula": "YFeAl5", "space_group": "P4/mmm", "property": "optical response and colour of a metal", "method": {"name": "r²SCAN", "program": "dft", "known_error": "In our tests on 21 metals, its reflectance near 633 nm missed the measured one by 4 percentage points in the median, but by 19 to 28 in copper, TiN and AuAl₂, and in an earlier test by 38 in VN."}, "notes": ["The spectrum is that of independent particles, without local fields or spin–orbit coupling. The free electrons' damping isn't calculated, but taken as 0.1 eV. The transitions between bands are smeared by 0.1 eV, and their lifetimes, which would smooth peaks and dips, are left out.", "A reflectance is a flat surface's at normal incidence, and the colour is that of its mirror reflection in daylight. They and ε are means over polarisations. The film is free-standing and has that mean ε, and the sunlight is AM1.5G. The sphere is far smaller than the wavelength, and a value for a range is a mean over photon energy.", "These are the figures of the magnetic order that is given, and can change much with that order. The plasma energy and colour can be far off if the moments are false.", "The lowest plasmon is taken as the first energy at which ε₁ rises through zero with an ε₂ under 2, or under 5 if that zero is sharp. The strongest peak of energy loss can lie far higher. Over 8 eV ε₁ often grazes zero, so the plasmon can be many eV wide, and another zero could have counted. Its energy hasn't been tested against measurement.", "The remaining notes are on the crystal's structure and ground state.", "r²SCAN puts the magnetic metals Cr, Fe and Co too low in energy beside many of their compounds, so one that has been made can seem unstable, most of all where that element is among its competing phases.", "r²SCAN can give a metal moments that are too large, or that the real one lacks, and can choose the wrong order."], "values": {"unscreened_plasma_energy_of_free_electrons_eV": 2.7, "least_unscreened_plasma_energy_over_polarisations_eV": 2.64, "polarisation_of_plasmon_and_onset": "none, as they are those of the mean ε", "lowest_plasmon_eV": 15.74, "interband_onset_eV": null, "reflectance_percent": {"450 nm": 51, "550 nm": 53, "633 nm": 54, "650 nm": 55}, "permittivity_at_633_nm": {"ε1": 1.6, "ε2": 22}, "interband_ε2": {"0.5 eV": 65, "0.75 eV": 43, "1 eV": 36, "1.25 eV": 31, "1.5 eV": 28, "2 eV": 22, "3 eV": 17, "5 eV": 10}, "colour_CIELAB": {"L*": 78, "a*": -1, "b*": 2, "C*": 2}, "sunlight_absorbed_by_an_opaque_piece_percent": 43, "daylight_through_a_10_nm_film_percent": 21, "width_of_hyperbolic_range_eV": 0.0, "absorption_of_a_small_sphere_in_water_um2_per_um3": {"400 to 700 nm": 13, "700 to 1350 nm": 4.6}, "mean_interband_ε2_from_800_to_2500_nm": 39}, "structure": {"cell": {"a": 4.223, "c": 6.867}, "sites": [["Y", "1a", 0, 0, 0], ["Fe", "1b", 0, 0, 0.5], ["Al", "1c", 0.5, 0.5, 0], ["Al", "4i", 0, 0.5, 0.3114]], "relaxed_in": "r²SCAN", "starting_structure": "a calculated one from the Alexandria database"}, "ground_state": {"method": "r²SCAN", "program": "dft", "energy_above_hull_meV_per_atom": 37, "magnetic_order": "antiferromagnetic"}, "notes_on_the_results": {"notes": ["The free electrons' plasma energy is 2.70 eV (2.6 across c and 2.8 along c). The mean ε₁ first rises through zero at 0.68 eV, but with an ε₂ of 49 that is too damped to count as a plasmon. The lowest zero that is sharp, or has little loss, is the plasmon at 15.74 eV.", "The mean ε₂ of the transitions between bands is already over 1 at 0.3 eV, the lowest energy that is looked at, so no onset is given. A clear window, in which it stays under 1 just above the plasmon, is looked for only where the plasmon lies under 5 eV.", "At 633 nm, depending on the polarisation, it reflects 55% across c and 52% along c, a contrast of 4 points by the unrounded values.", "The absorption of a small sphere of it in water has no strong, clear peak between 0.5 and 5 eV, but rises to 51 μm² per μm³ by 5 eV. The sphere's plasmon needs ε₁ near −3.5 and a small ε₂.", "From 2.25 eV to 2.54 eV, ε₁ is negative for one polarisation and positive for another, and that is the widest of several such stretches. But to count as hyperbolic it has to be larger in size than ε₂ in both, and no such range is 0.05 eV wide. Within that stretch it comes nearest at 2.40 eV, where ε is −1.6 + 19i across c and 3.8 + 23i along c."]}, "run_times": {"this_property": ["r²SCAN single point with independent-particle optics (14 atoms, 392 k-points, 196-point k-mesh for the optics, 136 bands, k·p interpolation between the k-points, spin-polarised): 46 s on 16 vCPUs (AMD EPYC)."]}}